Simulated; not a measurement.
{"step": "SiF2CH3* → SiFCH3* + F*", "face": "C54-TiSi₂(131)", "about": "Part of a network of reactions for the thermal atomic layer deposition of TiSi2 on itself. The slab was cut from the crystal at rev-vdW-DF2's lattice (a = 4.805, b = 8.267, c = 8.541 Å), and is 7.5 Å thick, with its lowest 50% of atoms held and Si and Ti outermost. In rev-vdW-DF2 its surface energy is 10% above that of the lowest face that was tried, (111), at chemical potentials midway between those of the film's equilibria with its two neighbouring solids. In rev-vdW-DF2's tests of this slab with Cl, CO and an adatom, a finer k-mesh than the energies' moved an energy of adsorption by up to 0.01 eV (0.8%), a wider cell (where the site was the same) by 0.008 eV (0.5%), and more held layers by 0.01 eV (0.7%), where the percentages are of those energies' mean size. By rev-vdW-DF2's static energies this ending would take up more Si even at the film's Si-poor limit, so a lone fragment here binds to a face that would probably be partly covered. The film is taken to be this form of the crystal, though it may grow in another, or be amorphous.", "method": "Plane-wave PAW DFT in our DFT code. rev-vdW-DF2 made the structures and vibrations, from starts that learned potentials proposed, and r²SCAN+rVV10, optB88-vdW and RPBE are single points on those structures. optB88-vdW is close kin to rev-vdW-DF2, so their agreement shows little, and RPBE has no dispersion, so it binds large fragments too weakly. A star marks what is adsorbed. Each fragment is alone in its cell on a clean face, where a film that grows is crowded and rough. Energies are electronic, with no zero-point energy unless they say so. The slab is Ti24Si48, with its lowest 36 atoms held, in a cell of 1.11 nm² by 25 Å, with a dipole correction. Its k-mesh is 2×2 shifted for structures and 3×3 shifted for energies, which are extrapolated from a Gaussian smearing of 0.2 eV. Each energy had a search for lower electronic states. rev-vdW-DF2's also tested for a magnet, and the other methods have spin only where it found one. Wavenumbers are with the slab held still, so by the reduced mass the stretch of a bond to one of its atoms is too low, by up to about half where that atom is much the lighter. Reactants and products are each at their lowest found, and apart, from runs that aren't among those timed here. Atoms count as bonded within 1.22 times the sum of their covalent radii plus 0.1 Å, and hollows of different stacking aren't told apart.", "search": "The learned potential PET-MAD began 18 scans and 40 guesses with the bonds half made, and refined the lowest, which it also tried at 24 other places. Another learned potential climbed from 32 copies of the lowest tops. DFT tried 2 of the lowest paths, and a lower one may exist. Moves between sites and conformers are taken to be faster than the step. One calculator jumped between all these structures, which is the likely cause of any warning on its trajectory's energy.", "known_errors": ["Against 15 barriers of small molecules on Ru, Rh, Ir and NiAl, derived from measurements (three are those of functionals that match molecular beams, one of them RPBE), the mean absolute error was 0.41 eV (46% of the mean size) in rev-vdW-DF2, 0.50 (55%) in r²SCAN+rVV10, 0.35 (39%) in optB88-vdW and 0.16 (18%) in RPBE. On average rev-vdW-DF2 put the 7 from the gas 0.56 eV (77%) too low, the 5 splittings on the surface 0.29 eV (31%) too low and the 3 recombinations 0.28 eV (22%) too high. In rev-vdW-DF2, 29 differences between them of over 0.2 eV (0.87 on average) were 58% off, and 86% had the right sign. So rev-vdW-DF2 missed our pass mark (0.2 eV and 25%, with differences under 50% off and 85% right in sign). RPBE met it. Trends between faces are barely tested. No measured case had a halogen, a precursor or a large ligand, or was on Mo or a silicide.", "A random 162 steps were searched again on PET-MAD alone, about three times as hard and from another seed. In rev-vdW-DF2 its top was over 0.1 eV lower (about 14% of a typical barrier) in 24, and that much higher in 11. Only 10 of the lower ones were converged saddles that lead to the products, and those were at most 0.5 eV lower.", "As a test of the program alone, VASP made r²SCAN+rVV10 single points on the same structures for 1099 steps of smaller fragments without spin. Its barriers differed from our DFT code's by a mean 0.004 eV (0.6% of their mean size), and by at most 0.03."], "outcome": "The top is a saddle that was converged on DFT's forces, with a negative curvature along its mode. DFT relaxations from its two sides gave the structures before and after it. Those could stop at 0.05 eV/Å, so either may be a shelf and no true minimum.", "top_above_the_reactants_eV": {"rev-vdW-DF2": 0.02, "r²SCAN+rVV10": 0.06, "optB88-vdW": 0.02, "RPBE": 0.01, "range": "0.05 eV, of values near zero (0.04 eV without RPBE)"}, "rates": {"about": "By transition-state theory, at kT/h over the highest in free energy of the top and the two sides, with no tunnelling, diffusion or count of equivalent paths. Where two fragments meet, a constant is per site, and is to be multiplied by both coverages. The adsorbate's atoms vibrate harmonically on a rigid slab, with imaginary modes and those under 50 cm⁻¹ raised to that, which understates the entropy of what is loosely bound.", "°C": [200, 300, 400], "forward": {"rev-vdW-DF2_zero_point_change_to_the_top_eV": -0.01, "rev-vdW-DF2_prefactor_over_the_top_at_300_°C_per_s": "3.6e+12", "log10_rate_constant_per_s": {"rev-vdW-DF2": [12.5, 12.5, 12.5], "r²SCAN+rVV10": [12.0, 12.1, 12.2], "optB88-vdW": [12.5, 12.5, 12.5], "RPBE": [12.6, 12.6, 12.6], "range": [0.6, 0.5, 0.4], "range_without_RPBE": [0.5, 0.4, 0.3]}}}, "in_rev-vdW-DF2": {"apart": {"SiF2CH3*": "Si to 3 Si and 2 Ti; F to 1 Ti (×2)", "F*": "F to 1 Ti"}, "along_the_path": {"before": {"eV_against_the_top_on_the_structures_mesh": -0.02, "parting_Si5–F6_Å": 1.83, "bonded": "Si to 3 Si and 2 Ti; F to 1 Ti (×2)"}, "top": {"eV_against_the_top_on_the_structures_mesh": 0.0, "parting_Si5–F6_Å": 2.04, "bonded": "Si to 3 Si and 2 Ti; F to 1 Ti (×2)"}, "after": {"eV_against_the_top_on_the_structures_mesh": -0.75, "parting_Si5–F6_Å": 2.98, "bonded": "Si to 3 Si and 2 Ti; F to 1 Ti (×2)"}}, "at_the_top": {"bonds_to_the_slab_Å": {"Si5–Si(s)": [2.45, 2.57, 2.61], "Si5–Ti(s)": [2.81, 2.9], "F6–Ti(s)": [1.97], "F7–Ti(s)": [2.12]}, "own_bonds_Å": {"C1–H2": 1.1, "C1–H3": 1.1, "C1–H4": 1.1, "C1–Si5": 1.88, "Si5–F6": 2.04, "Si5–F7": 1.81}, "bader_charge_e": -0.59, "bader_charges_e": {"C1": -0.68, "H2": 0.02, "H3": 0.04, "H4": 0.02, "Si5": 1.63, "F6": -0.78, "F7": -0.84}, "work_function_eV": {"clean": 4.38, "with_it": 4.57}, "d_band_centre_of_the_bonded_atoms_when_clean_eV": 0.95, "largest_move_of_a_slab_atom_Å": 0.18, "wavenumbers_cm-1": "147i 97 119 136 150 176 213 224 259 322 439 458 675 781 782 1228 1396 1398 2947 3030 3037", "structure_Å": "C1 0.00 0.00 2.90; H2 -1.09 0.02 2.79; H3 0.26 -0.67 3.73; H4 0.35 1.02 3.12; Si5 0.78 -0.60 1.30; F6 0.26 -2.48 1.92; F7 2.48 -0.48 1.90; Si(s) 1.84 -1.78 -0.73; Si(s) -1.04 -0.55 -0.57; Si(s) 0.72 1.41 -0.10; Ti(s) -0.27 -2.90 0.07; Ti(s) 3.27 0.21 0.06"}}, "notes": ["SiFCH3* has no energy, as it relaxed to SiCH3* + F*.", "Past the top further bonds part, to give SiCH3* + 2 F*, so the path doesn't end at the equation's products, and any backward rate follows only from detailed balance."], "run_times": ["a search for a fragment's poses with the learned potential PET-MAD (79 atoms): 487 s on 16 vCPUs (AMD EPYC).", "a search for a step's saddles with the learned potential PET-MAD (79 atoms): 1,579 s on 16 vCPUs (AMD EPYC).", "rev-vdW-DF2 search for a saddle and its ends in our DFT code, with the learned potential PET-MAD choosing the steps (79 atoms): 356 s on 16 vCPUs (AMD EPYC).", "rev-vdW-DF2 relaxation of a slab in our DFT code (72 atoms): 31 s on 16 vCPUs (AMD EPYC).", "rev-vdW-DF2 single point on a slab in our DFT code, with a search for lower electronic states, 3 runs (72 to 79 atoms): 14 to 354 s each on 16 vCPUs (AMD EPYC, Intel Xeon).", "r²SCAN+rVV10 single point on a slab in our DFT code, with a search for lower electronic states, 2 runs (72 to 79 atoms): 104 to 153 s each on 16 vCPUs (AMD EPYC, Intel Xeon).", "optB88-vdW single point on a slab in our DFT code, with a search for lower electronic states, 2 runs (72 to 79 atoms): 31 s each on 16 vCPUs (AMD EPYC).", "RPBE single point on a slab in our DFT code, with a search for lower electronic states, 2 runs (72 to 79 atoms): 40 to 49 s each on 16 vCPUs (Intel Xeon).", "searches for saddles and their ends with a learned potential, and not DFT (79 atoms): 19 s on one shared H100.", "rev-vdW-DF2 force constants of an adsorbate by finite differences in our DFT code, 2 runs (79 atoms): 210 to 291 s each on 16 vCPUs (AMD EPYC)."]}